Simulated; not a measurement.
{"fragment": "SiBr2I2", "formula": "SiBr2I2", "face": "C49-TiSi₂(021)", "about": "Part of a network of reactions for the thermal atomic layer deposition of TiSi2 on itself. The slab was cut from the crystal at rev-vdW-DF2's lattice (a = 3.537, b = 13.585, c = 3.572 Å), and is 8.6 Å thick, with its lowest 56% of atoms held and Si outermost. In rev-vdW-DF2 it had the lowest surface energy, by only 0.1%, of 34 endings of 9 low-index faces that aren't polar, each in its smallest cell, at chemical potentials midway between those of the film's equilibria with its two neighbouring solids. In rev-vdW-DF2's tests of this slab with Cl, CO and an adatom, a finer k-mesh than the energies' moved an energy of adsorption by up to 0.010 eV (0.7%), a wider cell (where the site was the same) by 0.01 eV (0.8%), and more held layers by 0.04 eV (3.3%), where the percentages are of those energies' mean size. By rev-vdW-DF2's static energies this ending would take up more Si even at the film's Si-poor limit, so a lone fragment here binds to a face that would probably be partly covered. The solid TiSi2 of a cycle's reactions is the usual form, against which this one's static energy is -0.015 eV an atom in rev-vdW-DF2. The film is taken to be this form of the crystal, though it may grow in another, or be amorphous.", "method": "Plane-wave PAW DFT. rev-vdW-DF2 made the structures and vibrations, from starts that learned potentials proposed, and r²SCAN+rVV10, optB88-vdW and RPBE are single points on those structures. optB88-vdW is close kin to rev-vdW-DF2, so their agreement shows little, and RPBE has no dispersion, so it binds large fragments too weakly. A star marks what is adsorbed. Each fragment is alone in its cell on a clean face, where a film that grows is crowded and rough. Energies are electronic, with no zero-point energy unless they say so. The slab is Ti30Si60, with its lowest 50 atoms held, in a cell of 1.36 nm² by 27.5 Å, with a dipole correction. Its k-mesh is 2×2 shifted for structures and 3×3 for energies, which are extrapolated from a Gaussian smearing of 0.2 eV. Each energy had a search for lower electronic states. rev-vdW-DF2's also tested for a magnet, and the other methods have spin only where it found one. Free molecules and solids were relaxed in rev-vdW-DF2 too, in cells and meshes of their own, and each method has one cutoff for them and the slab. Atoms count as bonded within 1.22 times the sum of their covalent radii plus 0.1 Å, and hollows of different stacking aren't told apart. Wavenumbers are with the slab held still, so by the reduced mass the stretch of a bond to one of its atoms is too low, by up to about half where that atom is much the lighter.", "search": "The learned potential PET-MAD relaxed 112 starts, which were made by bringing the free molecule down onto the face, so a form that lies behind a barrier isn't among them. It then tried 96 changes to the lowest. Another learned potential relaxed 144 more starts. DFT relaxed 5 of the proposed structures.", "known_errors": ["Against 9 binding energies of H, O and small molecules on Ru, Rh and Ir, derived from measurements, the mean absolute error was 0.33 eV (29% of the mean size) in rev-vdW-DF2, 0.49 (43%) in r²SCAN+rVV10, 0.33 (29%) in optB88-vdW and 0.29 (25%) in RPBE. In rev-vdW-DF2, all of them were too strong. RPBE's error is mostly that of NH₃ and two alkanes, which it binds too weakly or not at all. In rev-vdW-DF2, 7 differences between them of over 0.2 eV (0.61 on average) were 25% off, and 100% had the right sign. So rev-vdW-DF2 missed our pass mark (0.2 eV and 25%, with differences under 50% off and 85% right in sign). Trends between faces are barely tested. No measured case had a halogen, a precursor or a large ligand, or was on Mo or a compound.", "A random 75 early fragments were searched again, about three times as hard and from another seed. In rev-vdW-DF2 that found a state over 0.1 eV lower (3% of a mean formation energy) in 6 of them, by at most 0.8 eV. The larger ones among them had had about 50 to 65 starts on PET-MAD, where later ones have 112."], "adsorption_energy_eV": {"reaction": "SiBr2I2(g) → SiBr2I2*", "rev-vdW-DF2": -0.57, "r²SCAN+rVV10": -0.56, "optB88-vdW": -0.69, "RPBE": 0.28, "range": "0.97 eV, 185% of their mean size (0.13 eV without RPBE)", "signs": "differ, but only by RPBE's"}, "formation_energy_eV": {"reaction": "2 HBr(g) + SiH4(g) + 2 HI(g) → SiBr2I2* + 4 H2(g)", "rev-vdW-DF2": -3.38, "r²SCAN+rVV10": -3.49, "optB88-vdW": -3.59, "RPBE": -2.19, "range": "1.40 eV, 44% of their mean size (0.21 eV without RPBE)", "signs": "agree"}, "desorption": {"about": "Whole, by detailed balance with an ideal gas, assuming that every collision sticks with no barrier, on 15 sites a nm². It may react sooner. The adsorbate's atoms vibrate harmonically on a rigid slab, with imaginary modes and those under 50 cm⁻¹ raised to that, which understates the entropy of what is loosely bound.", "°C": [200, 300, 400], "rev-vdW-DF2_zero_point_change_on_adsorbing_eV": 0.01, "free_energy_of_adsorption_at_10_Pa_eV": {"rev-vdW-DF2": [0.81, 1.08, 1.35], "r²SCAN+rVV10": [0.82, 1.09, 1.36], "optB88-vdW": [0.69, 0.96, 1.23]}, "log10_rate_constant_per_s": {"rev-vdW-DF2": [12.2, 13.1, 13.6], "r²SCAN+rVV10": [12.3, 13.1, 13.7], "optB88-vdW": [10.9, 12.0, 12.7], "range": [1.4, 1.1, 1.0]}, "unbound_at_this_structure_or_too_weakly_bound_for_a_rate_in": ["RPBE"]}, "in_rev-vdW-DF2": {"bonded": "no bond to the slab", "bonds_to_the_slab_Å": "none, and the nearest contact is 3.69 Å", "own_bonds_Å": {"Br1–Si2": 2.22, "Si2–Br3": 2.23, "Si2–I4": 2.46, "Si2–I5": 2.46}, "bader_charge_e": -0.03, "bader_charges_e": {"Br1": -0.62, "Si2": 2.01, "Br3": -0.62, "I4": -0.4, "I5": -0.4}, "work_function_eV": {"clean": 4.95, "with_it": 4.86}, "largest_move_of_a_slab_atom_Å": 0.03, "wavenumbers_cm-1": "6 7 13 17 19 23 65 67 99 103 106 183 377 420 450", "structure_Å": "Br1 0.00 0.00 6.19; Si2 -0.24 -0.28 4.00; Br3 -1.68 -1.93 3.64; I4 -1.10 1.78 2.97; I5 1.92 -0.84 2.97"}, "doubts": ["Some of these results are doubtful; see the notes after them."], "notes_on_the_results": {"doubts": ["In DFT 2 of its 5 starts didn't stay whole, and the lowest of those became SiBr2I* + I*, so this minimum may be a high and short-lived one, whose energy is no guide to how strongly the face binds it."]}, "run_times": ["a search for a fragment's poses with the learned potential PET-MAD (95 atoms): 990 s on 16 vCPUs (Intel Xeon).", "relaxations with a learned potential, and not DFT (95 atoms): 21 s on one shared H100.", "rev-vdW-DF2 relaxation of a slab, 6 runs (90 to 95 atoms): 52 to 1,009 s each on 16 vCPUs (AMD EPYC, Intel Xeon).", "rev-vdW-DF2 single point on a slab, with a search for lower electronic states, 3 runs (90 to 95 atoms): 22 to 412 s each on 16 vCPUs (AMD EPYC, Intel Xeon).", "r²SCAN+rVV10 single point on a slab, with a search for lower electronic states, 2 runs (90 to 95 atoms): 124 to 222 s each on 16 vCPUs (AMD EPYC, Intel Xeon).", "optB88-vdW single point on a slab, with a search for lower electronic states, 2 runs (90 to 95 atoms): 66 to 68 s each on 16 vCPUs (AMD EPYC, Intel Xeon).", "RPBE single point on a slab, with a search for lower electronic states, 2 runs (90 to 95 atoms): 38 to 66 s each on 16 vCPUs (AMD EPYC).", "rev-vdW-DF2 force constants of an adsorbate by finite differences in the DFT code (95 atoms): 638 s on 16 vCPUs (Intel Xeon)."]}